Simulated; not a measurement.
{"formula": "Y2S3", "space_group": "R-3c", "property": "refractive index and optical absorption", "method": {"name": "r²SCAN+rVV10 by independent particles, moved to HSE06's gap, without excitons, local fields, phonons or spin–orbit coupling", "program": "dft", "known_error": "In our tests on 54 crystals with direct gaps over 1.2 eV, it missed the refractive index measured below the gap by 3% on average, while Abbe numbers were about a quarter too high, and absorption near the edge was often only half the measured."}, "notes": ["The onsets share the error of HSE06's gap. In our tests on 150 semiconductors to which it gave 1 to 4 eV, HSE06 missed the measured gap by 0.3 eV on average, and was up to about 1 eV too narrow in ionic ones.", "Coordinates of k are in the reciprocal axes of the conventional cell.", "The remaining notes are on the crystal's structure and ground state.", "The gap in r²SCAN+rVV10 is typically 20 to 30% too narrow, by our tests."], "caution": "The crystal's structure or ground state is in some doubt; see the notes after the results.", "values": {"refractive_index_at_long_wavelengths": 2.33, "electronic_permittivity": 5.45, "refractive_index_at_589_nm": 2.46, "refractive_index_at_589_nm_by_polarisation": {"across c": 2.47, "along c": 2.43}, "birefringence_at_long_wavelengths": 0.032, "birefringence_at_589_nm": 0.037, "abbe_number": 14, "onset_of_direct_absorption_at_1_per_μm_eV": 3.7, "onset_above_band_gap_eV": 0.26, "onset_of_direct_absorption_at_10_per_μm_eV": 3.83, "direct_absorption_at_589_nm_per_μm": 0, "efficiency_of_an_ideal_solar_cell_0.5_μm_thick_by_direct_absorption_percent": 0.5}, "measured": ["Measured on Y2S3 (P21/m): refractive index 2.61 (at 589 nm, only one index listed).", "Measured on Y2S3 (P21/m): refractive index 2.61 (at 589 nm)."], "structure": {"cell": {"a": 6.875, "c": 18.439}, "sites": [["Y", "12c", 0, 0, 0.1493], ["S", "18e", 0.3013, 0, 0.25]], "relaxed_in": "r²SCAN+rVV10", "starting_structure": "a calculated one from the Alexandria database"}, "ground_state": {"method": "r²SCAN+rVV10", "program": "dft", "energy_above_hull_meV_per_atom": 31, "magnetic_order": "none"}, "notes_on_the_results": {"notes": ["Every transition is moved up by 0.66 eV, which makes the least direct gap 3.69 eV, as in HSE06. The band gap in HSE06 is 3.43 eV, and without phonons nothing is absorbed between the two.", "The transition across r²SCAN+rVV10's least direct gap, at a point near k = (0.33, 0.28, 0.06), is weak: its Kane energy 2|p|²/m is 0.50 eV, as a mean over polarisations (0.65 across c and 0.20 along c). The first transition at that point whose mean Kane energy is 1 eV or more lies 0.52 eV higher.", "The polarisations' onsets lie close together: their spread, from where one reaches 1 per μm to where all do, is 0.02 eV.", "Up to 11 eV, the mean ε₂, smoothed by 0.1 eV, has peaks of 8.4 at 5.2 eV and 7.9 at 7.6 eV.", "The remaining notes are on the crystal's structure and ground state.", "The crystal lies 31 meV per atom above another structure of this formula, one from the Materials Project in space group Pnma.", "Another structure of this formula, a measured one (COD 4030479) in space group P2_1/m, lies 21 meV per atom below the crystal."]}, "run_times": {"this_property": ["HSE06 single point with band energies (10 atoms, 50 k-points, bands at 5 k-points): 26 s on 16 vCPUs (Intel Xeon).", "r²SCAN+rVV10 single point with independent-particle optics (10 atoms, 4×4×4 k-mesh, 107 bands, k·p interpolation between the k-points): 55 s on 4 vCPUs (Intel Xeon).", "r²SCAN+rVV10 single point with independent-particle optics (10 atoms, 4×4×4 k-mesh, 1 k-point for the optics, 41 empty bands): 21 s on 4 vCPUs (Intel Xeon).", "Together these used 12 vCPU-minutes."]}}